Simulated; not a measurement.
{"formula": "YPtZn4", "space_group": "Cmcm", "property": "electric field gradients and quadrupole couplings", "method": {"name": "r²SCAN", "program": "dft", "known_error": "These runs use's own PAW data, which differ from the ground state's."}, "notes": ["The gradients are for atoms at rest. Vzz is the tensor's principal value of largest size. A coupling is the size of eQVzz/h, for the isotope's tabulated quadrupole moment Q (Stone, IAEA, INDC(NDS)-0833, 2021). A site's number counts its element's sites in the structure's order.", "Spin–orbit coupling is left out, which can move the gradients at and beside Pt. In our tests it moved some heavy elements' by next to nothing, and Bi's in Bi₂Se₃ by over half.", "We haven't compared a gradient at Pt with measurement, so the known error doesn't cover it."], "caution": "Some of these results are doubtful; see the notes after them.", "values": {"sites": {"Y": {"Vzz_1e21_V_per_m2": 7.0, "asymmetry": 0.56}, "Pt": {"Vzz_1e21_V_per_m2": -17.7, "asymmetry": 0.3, "Vzz_axis": "along b (towards a neighbouring Zn)"}, "Zn1": {"Vzz_1e21_V_per_m2": -3.75, "asymmetry": 0.53, "isotope": "67Zn", "quadrupole_coupling_size_MHz": 11.1, "highest_NQR_line_MHz": 3.17}, "Zn2": {"Vzz_1e21_V_per_m2": -5.22, "asymmetry": 0.35, "isotope": "67Zn", "quadrupole_coupling_size_MHz": 15.4, "highest_NQR_line_MHz": 4.51}, "Zn3": {"Vzz_1e21_V_per_m2": -3.72, "asymmetry": 0.07, "isotope": "67Zn", "quadrupole_coupling_size_MHz": 11.0, "highest_NQR_line_MHz": 3.29}}}, "structure": {"cell": {"a": 4.033, "b": 15.59, "c": 6.664}, "sites": [["Y", "4c", 0, 0.377, 0.25], ["Pt", "4c", 0, 0.7353, 0.25], ["Zn", "4a", 0, 0, 0], ["Zn", "4c", 0, 0.57, 0.25], ["Zn", "8f", 0, 0.1697, 0.0601]], "relaxed_in": "r²SCAN", "starting_structure": "a calculated one from the Alexandria database"}, "ground_state": {"method": "r²SCAN", "program": "dft", "energy_above_hull_meV_per_atom": 101, "magnetic_order": "none"}, "notes_on_the_results": {"notes": ["By Löwdin's projections in the DFT code, Pt's d orbitals hold 9.32 electrons, and dxy + dx²−y² − (dxz + dyz)/2 − dz² is +0.05, with z along the axis of Vzz. These counts move charge from anions to cations, so they compare only between sites with like neighbours, and to about 0.03 electron. A positive imbalance makes Vzz more positive, but uneven p orbitals, which aren't counted, often outweigh it.", "The gradient at Pt is what is left of large parts that cancel.", "At Y, Zn1, Zn2 and Zn3, a coarser mesh of k-points may change the gradient by up to a quarter, or by 0.04 × 10²¹ V/m² where it is small."]}, "run_times": {"this_property": ["r²SCAN single point with electric field gradients (12 atoms, 960 k-points): 1.7 min on 4 vCPUs (Intel Xeon).", "r²SCAN single point with electric field gradients on a coarser k-mesh as a check (12 atoms, 480 k-points): 43 s on 4 vCPUs (Intel Xeon).", "r²SCAN single point (12 atoms, 480 k-points): 14 s on 16 vCPUs (AMD EPYC).", "Together these used 13 vCPU-minutes."]}}